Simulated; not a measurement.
{"formula": "Ca8Zn2P", "space_group": "C2/m", "property": "Bader charges", "method": {"name": "r²SCAN, with Bader's analysis of the density", "program": "our DFT code", "known_error": "In our tests on over 100 crystals, our DFT code's and VASP's mean charges of an element differed by 0.01 e in the median, and by about 0.3 e at most, in perchlorates, where our DFT code's match a calculation with all the electrons."}, "notes": ["Sites are numbered by element in the order of the structure's list, and are given only where an element's atoms differ by 0.05 e or more.", "A Bader charge is not an oxidation state: in a salt it's usually smaller, and in an alloy it also counts how the atoms share the space.", "Our own script averages the atoms' charges, and gives any maximum of the density on a bond between two like atoms of a non-metal or metalloid to those atoms.", "Electrons between the atoms, as in an electride, count as an atom's unless the density has a maximum there.", "The remaining notes are on the crystal's structure and ground state.", "r²SCAN can give a metal moments that are too large, or that the real one lacks, and can choose the wrong order."], "caution": "The crystal's structure or ground state is in some doubt; see the notes after the results.", "values": {"mean_charges_e": {"Ca": 0.99, "Zn": -2.62, "P": -2.28}, "charges_of_unlike_sites_e": {"Ca1": 0.46, "Ca2": 1.14, "Ca3": 1.11, "Ca4": 1.25}, "mean_basin_volumes_Å3": {"Ca": 25.4, "Zn": 61.0, "P": 44.9}, "electrons_outside_the_atoms_per_formula_unit": 0.42}, "structure": {"cell": {"a": 23.014, "b": 4.184, "c": 7.87, "beta": 89.77}, "sites": [["Ca", "4i", 0.1104, 0, 0.4763], ["Ca", "4i", 0.124, 0, 0.9822], ["Ca", "4i", 0.2631, 0, 0.7081], ["Ca", "4i", 0.4906, 0, 0.2389], ["Zn", "4i", 0.3382, 0, 0.2966], ["P", "2a", 0, 0, 0]], "relaxed_in": "r²SCAN", "starting_structure": "a calculated one from the Alexandria database"}, "ground_state": {"method": "r²SCAN", "program": "our DFT code", "energy_above_hull_meV_per_atom": 63, "magnetic_order": "ferromagnetic", "kind_of_order_is_decided_in_this_method": false}, "notes_on_the_results": {"notes": ["The density has maxima away from the nuclei, whose 0.42 electrons per formula unit belong to no atom.", "The basins leave out 2% of the cell, where the density is under 0.001 electrons per bohr³ or belongs to no atom.", "The remaining notes are on the crystal's structure and ground state.", "The magnetic order is undecided, since no order with opposed spins was tried."]}, "run_times": {"this_property": ["Our DFT code, r²SCAN single point with Bader charges, 2 runs (11 atoms, 288 k-points, spin-polarised): 4.3 to 17 min each on 16 vCPUs (AMD EPYC)."]}}